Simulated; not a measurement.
{"formula": "V5RhPt4", "space_group": "P4/mmm", "property": "Bader charges", "method": {"name": "r²SCAN, with Bader's analysis of the density", "program": "our DFT code", "known_error": "In our tests on over 100 crystals, our DFT code's and VASP's mean charges of an element differed by 0.01 e in the median, and by about 0.3 e at most, in perchlorates, where our DFT code's match a calculation with all the electrons."}, "notes": ["A Bader charge is not an oxidation state: in a salt it's usually smaller, and in an alloy it also counts how the atoms share the space.", "Our own script averages the atoms' charges, and gives any maximum of the density on a bond between two like atoms of a non-metal or metalloid to those atoms.", "Electrons between the atoms, as in an electride, count as an atom's unless the density has a maximum there.", "The values leave out spin–orbit coupling.", "The remaining notes are on the crystal's structure and ground state.", "r²SCAN can give a metal moments that are too large, or that the real one lacks, and can choose the wrong order."], "structure": {"cell": {"a": 2.71, "c": 19.15}, "sites": [["V", "1a", 0, 0, 0], ["V", "2g", 0, 0, 0.2023], ["V", "2g", 0, 0, 0.4051], ["Rh", "1d", 0.5, 0.5, 0.5], ["Pt", "2h", 0.5, 0.5, 0.1013], ["Pt", "2h", 0.5, 0.5, 0.3028]], "relaxed_in": "r²SCAN", "starting_structure": "a calculated one from the Alexandria database"}, "values": {"mean_charges_e": {"V": 1.1, "Rh": -1.05, "Pt": -1.11}, "mean_basin_volumes_Å3": {"V": 9.8, "Rh": 17.0, "Pt": 18.6}}, "ground_state": {"method": "r²SCAN", "program": "our DFT code", "energy_above_hull_meV_per_atom": 42, "magnetic_order": "antiferromagnetic"}, "run_times": {"this_property": ["Our DFT code, r²SCAN single point with Bader charges (20 atoms, 324 k-points, spin-polarised): 49 s on 16 vCPUs (AMD EPYC)."]}}